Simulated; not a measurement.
{"formula": "In2Se", "space_group": "P6_3/mmc", "property": "plasma frequency and Fermi velocity", "method": {"name": "r²SCAN+rVV10", "program": "The DFT code and BoltzTraP2 26.3.1", "known_error": "In our tests on 28 metals, its plasma frequencies missed the measured ones by 13% in the median and were mostly too high, most of all in the magnets Fe and FeSn, at 1.7 and 2.6 times the measured."}, "notes": ["BoltzTraP2 interpolated the bands from 12978 irreducible k-points. The sums over the Fermi surface are at 300 K, without spin–orbit coupling. The plasma frequency is Drude's, unscreened. All electrons are taken to have one mean free path λ, which isn't calculated. Correlations that make electrons heavier are left out."], "caution": "The crystal's structure or ground state is in some doubt; see the notes after the results.", "values": {"plasma_frequency_eV": 3.4, "rms_fermi_velocity_1e5_m_per_s": 6.25, "resistivity_times_mean_free_path_1e-16_ohm_m2": 29.4, "lowest_plasma_frequency_eV": 3.3, "highest_plasma_frequency_eV": 3.57, "resistivity_times_mean_free_path_along_best_axis_1e-16_ohm_m2": 23.9, "resistivity_times_mean_free_path_along_worst_axis_1e-16_ohm_m2": 33.3}, "structure": {"cell": {"a": 4.132, "c": 11.139}, "sites": [["In", "4f", "1/3", "2/3", 0.0925], ["Se", "2b", 0, 0, 0.25]], "relaxed_in": "r²SCAN+rVV10", "starting_structure": "a calculated one from the Alexandria database"}, "ground_state": {"method": "r²SCAN+rVV10", "program": "dft", "energy_above_hull_meV_per_atom": 74, "magnetic_order": "none"}, "notes_on_the_results": {"notes": ["The plasma frequency is 3.30 eV in the ab plane and 3.57 along c, with a root mean square of 3.40. On their own k-mesh, these sums have 0.31 states per eV and atom at the Fermi level.", "The resistivity times λ is 33.3 × 10⁻¹⁶ Ω m² in the ab plane and 23.9 along c, with a harmonic mean of 29.4.", "The remaining notes are on the crystal's structure and ground state.", "Another structure of this formula, one from Alexandria in space group P-3m1, lies 25 meV per atom below the crystal."]}, "run_times": {"this_property": ["r²SCAN+rVV10 single point with band energies, 2 runs (6 atoms, 400 k-points): 11 s (bands at 48 k-points) and 14 s (bands at 120 k-points) on 4 vCPUs (AMD EPYC).", "r²SCAN+rVV10 single point with band energies, 16 runs (6 atoms, 400 k-points): from 8 s (bands at 320 k-points) to 32 s (bands at 2,596 k-points) on 16 vCPUs (AMD EPYC), summing to 4.9 min.", "BoltzTraP2, band interpolation and Boltzmann transport, 5 runs (6 atoms): from 8 s (4 bands, 48 irreducible k-points) to 38 s (5 bands, 1,656 irreducible k-points) on 4 vCPUs (AMD EPYC), summing to 82 s.", "BoltzTraP2, band interpolation and Boltzmann transport, 2 runs (6 atoms, 5 bands): 2.8 min (4,719 irreducible k-points) and 18 min (12,978 irreducible k-points) on 32 vCPUs.", "Together these used 13 vCPU-hours."]}}